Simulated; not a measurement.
{"formula": "KNaTe", "space_group": "Pnma", "property": "point defect", "of": {"defect": "N on Te's site"}, "method": {"name": "HSE06 supercell at one k-point, with the atoms held where r²SCAN+rVV10 left them after a search in PBEsol, and corrected for its size", "program": "VASP 6.6.1, with our DFT code for the band gap and the permittivities, and pydefect 0.10.1 for the correction", "known_error": "Only two deep acceptors' levels were checked, which were 0.06 and 0.13 eV deeper than measured."}, "notes": ["Charges from +3 to −1 were calculated, in a supercell of 48 atoms whose images lie 12.5 Å apart. There, at one k-point, VASP relaxed 19 defect structures with PBEsol, and then, with r²SCAN+rVV10, the best at each charge that the defect held. A relaxation stops, often at its first step in the second functional, once it is predicted to gain under 4 meV more in the first or 8 meV in the second, and that gain is counted. One that runs out of steps may have up to 50 meV left. The size correction (after Kumagai and Oba) uses a static permittivity of 7.4 to 8.1 by axis.", "The remaining notes are on the crystal's structure and ground state.", "The gap in r²SCAN+rVV10 is typically 20 to 30% too narrow, by our tests.", "With spin–orbit coupling a gap in r²SCAN+rVV10 is usually too narrow, so it needn't be nearer the real one than the gap without."], "caution": "Some of these results are doubtful; see the notes after them.", "values": {"host_band_gap_eV": 2.89, "stable_charges": null, "transition_levels": [{"charges": "+2/0", "above_valence_band_eV": null, "below_conduction_band_eV": null}, {"charges": "0/-1", "above_valence_band_eV": 2.3, "below_conduction_band_eV": 0.6}]}, "structure": {"cell": {"a": 8.491, "b": 5.106, "c": 9.186}, "sites": [["K", "4c", 0.0113, 0.25, 0.1892], ["Na", "4c", 0.1473, 0.25, 0.5747], ["Te", "4c", 0.2767, 0.25, 0.8952]], "relaxed_in": "r²SCAN+rVV10", "starting_structure": "a measured one from the Crystallography Open Database"}, "ground_state": {"method": "r²SCAN+rVV10", "program": "our DFT code", "energy_above_hull_meV_per_atom": 0, "magnetic_order": "none"}, "notes_on_the_results": {"notes": ["VASP then ran HSE06 on four of the defect's structures and on the perfect cell, with the atoms held. Those are the states that were stable in r²SCAN or might become so, and the hybrid hasn't tested any other charge. The valence-band top is the perfect cell's highest level, moved by r²SCAN's step from its k-point to the true top, and the gap of 2.9 eV is HSE06's by our DFT code. These values leave out spin–orbit coupling, which narrows the ground state's gap by 0.20 eV.", "The study in r²SCAN has these doubts. The closed shell at a charge of +1 came out unstable beside a stable open one, from whose structure it wasn't started. So a lower form or spin of it may have been missed, and its energy and levels aren't settled. The hybrid ran only on its structures, so a level beside a charge of +1 isn't settled here either.", "As the Fermi level rises through the gap, the defect's charge seems to go from +2 to 0, then −1. (+2/0) isn't settled, and came out 0.86 eV above the valence-band top and 2.04 eV below the conduction-band bottom. It takes more than one electron at once (negative U), and there the charge +1 lies 0.27 eV higher. (0/−1) lies 2.30 eV above the valence-band top and 0.60 eV below the conduction-band bottom.", "Counting from the valence-band top, the study from r²SCAN+rVV10's energies, in the same gap, has (+2/0) at 0.71 eV; (0/−1) at 2.16 eV. Not all of that study's levels are settled.", "At a charge of −1, it has 4 Na at 2.36 to 2.44 Å and 5 K at 2.90 to 3.83 Å, where Te had 4 Na at 3.11 to 3.16 Å and 5 K at 3.52 to 3.65 Å, and lies 0.3 Å off the site, and one Na atom has moved 1.1 Å towards the defect's site. At a charge of 0, with one unpaired electron and 91% of the atoms' spin on one N, it has 4 Na at 2.54 to 2.56 Å and 3 K at 3.07 to 3.73 Å, where Te had 4 Na at 3.11 to 3.16 Å and 5 K at 3.52 to 3.65 Å, and lies 0.3 Å off the site, and one Na atom has moved 0.8 Å towards the defect's site. At a charge of +2, with one unpaired electron and 85% of the atoms' spin on one N, it has 1 Te at 2.03 Å, 2 Na at 2.30 Å and 1 K at 3.02 Å, where Te had 4 Na at 3.11 to 3.16 Å and 5 K at 3.52 to 3.65 Å, and lies 2.9 Å off the site.", "At a charge of +2 it has moved so far that it is really an interstitial beside a vacancy. Only the nearest neighbours are listed, so longer bonds may be left out.", "HSE06 often makes so wide a gap too narrow, by a few tenths of an eV or, in the widest, by over 2 eV, so levels may lie further from one edge or both than is given, and one just inside the true gap may be missed.", "The remaining notes are on the crystal's structure and ground state.", "An estimate puts this formula's other structure higher. It rests on a stored DFT result in our DFT code's r²SCAN, shifted by a fit to the scale of our DFT code's r²SCAN+rVV10. Only the shift depends on a structure that a learned potential relaxed."]}, "run_times": {"this_property": ["Our DFT code, r²SCAN single point, 2 runs (12 atoms): 6 s (24 k-points) and 15 s (90 k-points) on 4 vCPUs (Intel Xeon).", "Our DFT code, r²SCAN single point with band energies (12 atoms, 24 k-points, bands at 54 k-points): 7 s on 16 vCPUs (Intel Xeon).", "Our DFT code, r²SCAN single point with band energies, 2 runs (12 atoms, bands at 4 k-points): 9 s (24 k-points) and 12 s (54 k-points) on 4 vCPUs (Intel Xeon).", "Our DFT code, HSE06 single point (12 atoms, 45 k-points): 58 s on 16 vCPUs (Intel Xeon).", "Our DFT code, r²SCAN DFPT Γ-point phonons, permittivity and Born charges with their ground state (12 atoms, 54 k-points, 360-point k-mesh for the field's response in a reduced basis): 7.0 min on 16 vCPUs (Intel Xeon).", "pydefect, finite-size charge corrections, 23 runs: 2 to 3 s each on 4 vCPUs (AMD EPYC), summing to 50 s.", "Its runs, timed or not, include those on the perfect crystal, and the semilocal search for the defect's structures."]}}